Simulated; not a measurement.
{"formula": "ZnTa2O6", "space_group": "P4_2/mnm", "property": "Seebeck coefficient against doping and temperature", "of": {"carriers": "holes"}, "method": {"name": "Boltzmann equation at a constant relaxation time, on HSE06's bands with spin–orbit coupling, as our own script fitted them to its levels and r²SCAN's", "program": "The DFT code and BoltzTraP2 26.3.1", "known_error": "In our only tests with gaps over 1 eV in r²SCAN, on three oxides and TiCoSb, whose gaps reach 2.2 eV, it fell short of all 14 measured coefficients, typically by a third. Our checks add no k-points between the lines that a note describes, so a value can occasionally be off by several times what they show, above all where many bands cross near an edge, as in a supercell."}, "notes": ["Each mass is that of one parabolic band with as many holes and the same conductivity or Seebeck coefficient.", "The values without an axis are for grains of all orientations side by side.", "While one sign of carrier conducts, the coefficient depends on how the relaxation time changes with energy, and not on its length. The second set of values has scattering in proportion to the density of states, which in doped crystals missed measurements by more, nearly always falling short, and sometimes had the wrong sign.", "Doping only moves the Fermi level in the static crystal's bands, which is crude at 10²¹ per cm³. Phonon drag and polarons are left out, and whether the crystal can be so doped or so heated isn't calculated.", "The remaining notes are on the crystal's structure and ground state.", "In a wide-gap oxide of Ti, V, Nb, Ta, Mo or W, the gap in r²SCAN is typically 0 to 15% below the measured edge of absorption, by our tests."], "caution": "Some of these results are doubtful; see the notes after them.", "structure": {"cell": {"a": 4.739, "c": 9.188}, "sites": [["Zn", "2a", 0, 0, 0], ["Ta", "4e", 0, 0, 0.332], ["O", "4f", 0.3109, 0.3109, 0], ["O", "8j", 0.2957, 0.2957, 0.323]], "relaxed_in": "r²SCAN", "starting_structure": "a calculated one from the Materials Cloud three-dimensional crystals database, as copied in the data set Massive Atomic Diversity"}, "values": {"net_doping_per_cm3": [1e+18, 1e+19, 1e+20, 1e+21], "seebeck_coefficient_microvolt_per_K": {"300 K": [576, 378, 191, 68], "600 K": [681, 484, 290, 134], "900 K": [754, 556, 361, 187]}, "seebeck_coefficient_with_scattering_by_density_of_states_microvolt_per_K": {"300 K": [524, 327, 142, 18], "600 K": [611, 413, 219, 62], "900 K": [669, 471, 275, 101]}, "seebeck_coefficient_by_axis_microvolt_per_K": {"a": {"300 K": [577, 380, 192, 73], "600 K": [684, 486, 293, 134], "900 K": [755, 557, 362, 186]}, "c": {"300 K": [573, 375, 187, 51], "600 K": [674, 476, 283, 134], "900 K": [751, 553, 358, 189]}}, "conductivity_over_relaxation_time_1e18_per_ohm_m_s": {"300 K": [0.014, 0.14, 1.4, 11], "600 K": [0.013, 0.13, 1.2, 11], "900 K": [0.011, 0.11, 1.1, 9.7]}, "conductivity_over_relaxation_time_by_axis_1e18_per_ohm_m_s": {"a": {"300 K": [0.016, 0.16, 1.6, 13], "600 K": [0.014, 0.14, 1.4, 12], "900 K": [0.012, 0.12, 1.2, 11]}, "c": {"300 K": [0.011, 0.11, 1.1, 7.5], "600 K": [0.0093, 0.092, 0.9, 7.3], "900 K": [0.0078, 0.078, 0.76, 6.8]}}, "fermi_level_below_the_valence_band_top_eV": {"300 K": [-0.11, -0.05, 0.02, 0.16], "600 K": [-0.28, -0.16, -0.03, 0.14], "900 K": [-0.48, -0.3, -0.12, 0.1]}, "conductivity_mass_in_electron_masses": {"300 K": [2.0, 2.0, 2.0, 2.5], "600 K": [2.2, 2.2, 2.3, 2.6], "900 K": [2.6, 2.6, 2.6, 2.9]}, "seebeck_mass_in_electron_masses": {"300 K": [1.9, 1.9, 1.9, 2.3], "600 K": [2.1, 2.1, 2.2, 2.6], "900 K": [2.5, 2.5, 2.6, 2.9]}, "highest_power_factor_over_relaxation_time_1e10_W_per_m_K2_s": {"300 K": 5.6, "600 K": 19, "900 K": 34}, "doping_at_that_power_factor_per_cm3": {"300 K": 3e+20, "600 K": 1e+21, "900 K": 1e+21}, "seebeck_coefficient_at_that_power_factor_microvolt_per_K": {"300 K": 128, "600 K": 134, "900 K": 187}, "gap_of_these_bands_eV": 4.5}, "ground_state": {"method": "r²SCAN", "program": "dft", "energy_above_hull_meV_per_atom": 7, "magnetic_order": "none"}, "notes_on_the_results": {"notes": ["The bands are r²SCAN's, corrected by a fit to HSE06's own levels at 48 k-points. Near the edges the fit misses a point that is left out of it by about 6 meV, on average.", "The bands have a gap of 4.50 eV, against a gap of 3.43 eV in r²SCAN with spin–orbit coupling.", "Within 0.3 eV of their top, the valence bands have maxima at Γ (one valley).", "The sums count the calculated bands' states within 1.2 eV of the band edges, with BoltzTraP2's limit on the Fermi function's argument (fd._FD_XMAX) set to 60. For the second set, our script finds the mean squared velocity at each energy in bins of 0.005 meV, on up to eight randomly shifted k-meshes.", "BoltzTraP2 interpolated the bands from 309 k-points that symmetry leaves distinct, and misses further points near the edges by about 1 meV. The crystal's lattice planes lie up to 9.2 Å apart, so each k-point near a band edge was put on a line of 12 across the zone, at right angles to those planes. As a check, the sums were repeated with lines of half as many, and with a Fourier series that is smoother from one line to the next, each time with other random shifts. That changes the given tables of Seebeck coefficients and conductivities by 5% or less, with a coefficient's size taken as at least 86 μV/K and at most 500.", "The highest power factor is sought among the dopings of 10¹⁷ to 10²¹ per cm³ that give the coefficient the carriers' own sign, and leave the Fermi level within 0.5 eV of the gap. At 600 and 900 K it is still rising at one of those limits.", "The remaining notes are on the crystal's structure and ground state.", "The crystal lies 7 meV per atom above another structure of this formula, a measured one (COD 2002311) in space group Pbcn."]}, "run_times": {"this_property": ["r²SCAN+SOC single point with band energies, 9 runs (18 atoms, 75 k-points): from 7 s (bands at 10 k-points) to 61 s (bands at 84 k-points) on 16 vCPUs, summing to 3.1 min.", "Gaussian-process model of a hybrid's correction to the bands, 4 runs: 1 to 2 s each on 4 vCPUs (AMD EPYC), summing to 5 s.", "HSE06+SOC single point with band energies, 3 runs (18 atoms, 18 k-points, light settings): from 85 s (bands at 12 k-points) to 2.4 min (bands at 18 k-points) on 16 vCPUs (AMD EPYC), summing to 5.5 min.", "BoltzTraP2, band interpolation and Boltzmann transport, 3 runs (18 atoms, 13 bands): from 35 s (309 irreducible k-points) to 39 s (199 irreducible k-points) on 4 vCPUs (Intel Xeon), summing to 1.8 min.", "BoltzTraP2, band interpolation and search for valleys (18 atoms, 13 bands, 120 irreducible k-points): 3 s on 4 vCPUs (Intel Xeon).", "Together these used 2.4 vCPU-hours."]}}